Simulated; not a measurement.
{"formula": "Hf2RhPt5", "space_group": "Pbam", "property": "optical response and colour of a metal", "method": {"name": "r²SCAN", "program": "dft", "known_error": "In our tests on 21 metals, its reflectance near 633 nm missed the measured one by 4 percentage points in the median, but by 19 to 28 in copper, TiN and AuAl₂, and in an earlier test by 38 in VN."}, "notes": ["The spectrum is that of independent particles, without local fields or spin–orbit coupling. The free electrons' damping isn't calculated, but taken as 0.1 eV. The transitions between bands are smeared by 0.1 eV, and their lifetimes, which would smooth peaks and dips, are left out.", "A reflectance is a flat surface's at normal incidence, and the colour is that of its mirror reflection in daylight. They and ε are means over polarisations. The film is free-standing and has that mean ε, and the sunlight is AM1.5G. The sphere is far smaller than the wavelength, and a value for a range is a mean over photon energy. The dip is the lowest clear local minimum from 390 to 750 nm, and its place is only rough.", "The lowest plasmon is taken as the first energy at which ε₁ rises through zero with an ε₂ under 2, or under 5 if that zero is sharp. The strongest peak of energy loss can lie far higher. Over 8 eV ε₁ often grazes zero, so the plasmon can be many eV wide, and another zero could have counted. Its energy hasn't been tested against measurement."], "values": {"unscreened_plasma_energy_of_free_electrons_eV": 3.4, "least_unscreened_plasma_energy_over_polarisations_eV": 3.3, "polarisation_of_plasmon_and_onset": "none, as they are those of the mean ε", "lowest_plasmon_eV": 13.37, "interband_onset_eV": null, "reflectance_percent": {"450 nm": 56, "550 nm": 49, "633 nm": 56, "650 nm": 57}, "permittivity_at_633_nm": {"ε1": 11, "ε2": 30}, "dip_in_reflectance": {"wavelength_nm": 550, "reflectance_percent": 49}, "interband_ε2": {"0.5 eV": 19, "0.75 eV": 19, "1 eV": 17, "1.25 eV": 17, "1.5 eV": 22, "2 eV": 28, "3 eV": 30, "5 eV": 11}, "colour_CIELAB": {"L*": 77, "a*": 5, "b*": -4, "C*": 6}, "sunlight_absorbed_by_an_opaque_piece_percent": 47, "daylight_through_a_10_nm_film_percent": 18, "width_of_hyperbolic_range_eV": 0.0, "absorption_of_a_small_sphere_in_water_um2_per_um3": {"400 to 700 nm": 7.2, "700 to 1350 nm": 2.8}, "mean_interband_ε2_from_800_to_2500_nm": 18}, "structure": {"cell": {"a": 5.654, "b": 11.315, "c": 3.967}, "sites": [["Hf", "4g", 0.2419, 0.1221, 0], ["Rh", "2b", 0, 0, 0.5], ["Pt", "2d", 0, 0.5, 0.5], ["Pt", "4g", 0.2482, 0.3753, 0], ["Pt", "4h", 0.0053, 0.7501, 0.5]], "relaxed_in": "r²SCAN", "starting_structure": "a calculated one from the Alexandria database"}, "ground_state": {"method": "r²SCAN", "program": "dft", "energy_above_hull_meV_per_atom": 0, "magnetic_order": "none"}, "notes_on_the_results": {"notes": ["The free electrons' plasma energy is 3.40 eV (3.5 along a, 3.3 along b and 3.4 along c). The mean ε₁ first rises through zero at 0.63 eV, but with an ε₂ of 23 that is too damped to count as a plasmon. The lowest zero that is sharp, or has little loss, is the plasmon at 13.37 eV.", "Up to 8 eV, the mean ε₂ of the transitions between bands has local peaks of 33 at 1.8 eV and 31 at 2.9 eV. It is already over 1 at 0.3 eV, the lowest energy that is looked at, so no onset is given. A clear window, in which it stays under 1 just above the plasmon, is looked for only where the plasmon lies under 5 eV.", "The absorption of a small sphere of it in water has no strong, clear peak between 0.5 and 5 eV, but rises to 42 μm² per μm³ by 5 eV. The sphere's plasmon needs ε₁ near −3.5 and a small ε₂.", "From 3.24 eV to 3.33 eV, ε₁ is negative for one polarisation and positive for another. But to count as hyperbolic it has to be larger in size than ε₂ in both, and no such range is 0.05 eV wide. Within that stretch it comes nearest at 3.27 eV, where ε is 0.08 + 25i along a, 0.68 + 26i along b and −0.83 + 29i along c."]}, "run_times": {"this_property": ["r²SCAN single point with independent-particle optics (16 atoms, 240 k-points, 120-point k-mesh for the optics, 317 bands, k·p interpolation between the k-points): 9.0 min on 4 vCPUs (Intel Xeon)."]}}